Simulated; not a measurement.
{"formula": "Mg2Si", "space_group": "Fm-3m", "property": "sound speeds, the Debye temperature, and rough estimates of the thermal conductivity", "method": {"name": "Christoffel's equation for sound, starting from the crystal as relaxed in revPBE+D3", "program": "dft", "run_in": "revPBE+D3", "by_quantity": ["Debye temperature, longitudinal speed of sound, transverse speed of sound: revPBE+D3, from the elastic constants"], "in_general": "The elastic constants, from strained cells in the ground state's own method, give the speeds and the Debye temperature. Cahill's model gives the conductivity of a glass, and Slack's formula a rough one for the crystal, with no scattering calculated and the anharmonicity guessed from Poisson's ratio. In our test on 51 measured crystals, with r²SCAN's elastic constants, Slack's was typically off by a factor of 2.6, either way. The ground state's own program gives the stresses. Our own scripts fit the elastic constants to them, and apply the published formulas."}, "values": {"longitudinal_sound_speed_of_a_polycrystal_in_km/s": 7.85, "shear_sound_speed_of_a_polycrystal_in_km/s": 4.95, "Debye_mean_of_the_sound_speeds_in_km/s": 5.45, "highest_sound_speed_in_any_direction_in_km/s": 7.87, "lowest_sound_speed_in_any_direction_in_km/s": 4.92, "acoustic_impedance_of_a_polycrystal_in_MRayl": 16.5, "Debye_temperature_from_the_elastic_constants_in_K": 596, "least_lattice_thermal_conductivity_at_300_K_by_Cahill's_model_in_W/(m_K)": 1.08, "lattice_thermal_conductivity_at_300_K_by_Slack's_formula_in_W/(m_K)": 56.7}, "structure": {"cell": {"a": 6.232}, "sites": [["Mg", "8c", 0.25, 0.25, 0.25], ["Si", "4a", 0, 0, 0]], "relaxed_in": "revPBE+D3", "starting_structure": "a measured one from the Crystallography Open Database"}, "notes_on_the_results": {"notes": ["Sound, from the elastic constants by the DFT code's revPBE+D3: in a polycrystal 7.85 km/s lengthwise and 4.95 in shear, from a bulk modulus of 60.9 GPa, a shear modulus of 51.6 GPa and a density of 2.10 g/cm³. Its acoustic impedance is 16.5 MRayl.", "The three waves' speeds in km/s are 7.82, 4.97 and 4.97 along a. Over all directions they range from 4.92 to 7.87.", "Debye temperature: 596 K, from a mean speed of 5.45 km/s, which is over the single crystal's directions and weights the slowest waves most.", "Cahill's model gives 1.08 W/(m K) at 300 K for the conductivity that its lattice would have as a glass, which is roughly the least that it could have.", "Slack's formula gives 57 W/(m K) at 300 K, for 3 atoms in the primitive cell and a Grüneisen parameter of 1.18, which is only guessed from Poisson's ratio, 0.17. No scattering of phonons was calculated."]}, "run_times": {"this_calculation": ["revPBE+D3 relaxation in a fixed cell for the elastic constants, 2 runs (3 atoms, 17×17×17 k-mesh, 3 steps): 5 to 6 s each on 16 vCPUs (Intel Xeon)."]}}